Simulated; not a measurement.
{"formula": "Rb2TiCl2F4", "space_group": "C2/m", "property": "band gap", "method": {"name": "HSE06, without phonons or spin–orbit coupling, but for the values that name the coupling", "program": "dft", "known_error": "We have no test on such crystals, and in our tests on other compounds of early transition metals HSE06 was usually wider than the measured gap, mostly an edge of absorption, by 0.4 to 1.0 eV."}, "notes": ["Coordinates of k are in the reciprocal axes of the conventional cell."], "values": {"band_gap_eV": 4.91, "gap_type": "indirect", "valence_top_at": "zone-boundary point k = (1, 0, 0)", "conduction_bottom_at": "Γ", "least_direct_gap_eV": 4.95, "least_direct_gap_at": "Γ", "band_gap_with_spin_orbit_eV": 4.9}, "structure": {"cell": {"a": 12.087, "b": 6.173, "c": 5.116, "beta": 93.04}, "sites": [["Rb", "4i", 0.3612, 0, 0.346], ["Ti", "2a", 0, 0, 0], ["Cl", "4i", 0.1817, 0, 0.8263], ["F", "8j", 0.0461, 0.2165, 0.2323]], "relaxed_in": "r²SCAN", "starting_structure": "a calculated one from the Alexandria database"}, "ground_state": {"method": "r²SCAN", "program": "dft", "energy_above_hull_meV_per_atom": 29, "band_gap_eV": 3.71, "magnetic_order": "none"}, "notes_on_the_results": {"notes": ["The gap with spin–orbit coupling is HSE06's, less the 0.01 eV that the coupling takes from the gap in r²SCAN on this structure."]}, "run_times": {"this_property": ["HSE06 single point with band energies (9 atoms, 30 k-points, bands at 11 k-points): 14 s on 16 vCPUs (Intel Xeon).", "r²SCAN+SOC single point with band energies (9 atoms, 48 k-points, with a search for the band edges over many further k-points): 6 s on 16 vCPUs (Intel Xeon).", "Together these used 5.3 vCPU-minutes.", "Of these, the runs added for a study of the band edges with spin–orbit coupling (methods run: r²SCAN+SOC) used 96 vCPU-seconds.", "A calculation may also rest on runs that weren't added for it."]}}